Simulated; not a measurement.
{"material": "A free film of polar orthorhombic (Pca2₁) ZrO2 with (011) faces, 5 layers of cations thick, at its crystal's own lattice, bare", "series": ["A free film of polar orthorhombic (Pca2₁) ZrO2 with (011) faces, at its crystal's own lattice, bare. What changes is the thickness.", "A free film of a compound in the phase polar orthorhombic (Pca2₁) with (011) faces, 5 layers of cations thick, at its crystal's own lattice, bare. What changes is the compound.", "A free film of ZrO2 with faces that come from the fluorite cube's {110}, 5 layers of cations thick, at its crystal's own lattice, bare. What changes is the phase and its face."], "method": "Plane-wave PAW DFT in VASP 6.6.1, with static nuclei and a 600 eV cutoff, on a neutral periodic film of Zr10O20 with 14 Å of vacuum and a dipole correction. It was cut from the crystal's r²SCAN+rVV10 structure (indexed on a cell of 5.273, 5.062 and 5.085 Å at 90.0°, 90.0° and 90.0°), with a face of 5.273 × 7.175 Å at 90.0°. Energies are on a 2×1 k-mesh that is shifted off Γ. Levels are on a 2×2 one with Γ, which can miss a band's edge, and so are HSE06's energies, as differences from r²SCAN+rVV10's. One-shot HSE06 is HSE06's energy and levels on r²SCAN+rVV10's orbitals, without self-consistency. There is no vibrational energy, substrate or electrode. The learned potential PET-MAD, with an electrostatic term of ours, relaxed 474 arrangements of a face on 1 cut between the layers of cations, with the inside held, and then 25 whole films. It also relaxed 5 starts made from the forms that like films take at another thickness or strain, in a smaller cell or in a like compound. With steps from PET-MAD, r²SCAN+rVV10 relaxed 3 structures, and this is the lowest that keeps the phase. The others ended +0.05 and -0.45 eV from it. No larger cell was searched, and no other phase unless this film or a like one fell into it. Every atom was free, with no symmetry. The other functionals' values are single points on that structure and on its crystal's. By our own marks, a film keeps its phase if at most a twentieth of its middle layers' bonds break, as few are new, and as vectors they lie within 0.35 Å of the crystal's on average. A bond that moves by over 1.2 Å counts as broken.", "known_errors": ["r²SCAN+rVV10's bare surface energies, as means over Wulff shapes, against 17 measured on oxides, nearly all by calorimetry on powders: 28% off on average (our mark is 25%), and 7 are too large in size; the changes between them are 79% off (mark 50%), and 37 of 49 go the right way. This missed our marks. The measurements disagree too: monoclinic ZrO2 has 3.45 J/m² by its heat of solution (Radha et al., 2009), and 1.93 by that of adsorbing water (Drazin and Castro, 2015).", "r²SCAN+rVV10's shifts of the outer atoms, against 18 from diffraction on TiO2, Al2O3, MgO and ZnO: 64% off on average (our mark is 40%), and 12 are too large in size; 16 of 18 have the right sign. This missed our marks.", "The crystals' ionisation energies in HSE06, one-shot or self-consistent, against 9 from photoemission on oxides and GaN: 7% off on average (our mark is 10%), and 3 are too large in size; the changes between them are 71% off (mark 50%), and 24 of 27 go the right way. This missed our marks.", "A search with twice the effort, from another seed, found a lower form, by over 0.02 J/m², in 0 of 40 bare films that keep their phase. The largest gain was 0.00 J/m², or 0% of their mean surface energy.", "The records give the forms so found, but a film with no such start may have missed as much.", "In PBEsol, Quantum ESPRESSO's energies for each area differ from VASP's by 1.1% on average, in 82 of our bare films.", "On average over the 319 of our bare ZrO2 films that had both, one-shot HSE06 differs from self-consistent HSE06 by 0.2% in the energy for each area, +0.05 eV (+0.6%) in the ionisation energy and +0.12 eV (+2.4%) in the gap."], "doubts": ["Some of these results are doubtful; see the notes after them."], "thickness_at_the_crystal's_density_nm": 0.9, "r²SCAN+rVV10_phase": "Of the 39 bonds that its middle has as cut, it has broken 0, and it has made 1 new. As vectors they lie 0.21 Å from the crystal's. The coordination there is 6.3. So it keeps its phase. It is only metastable, as another film that was found lies 0.45 eV a cell (45 meV per cation) lower in r²SCAN+rVV10, at the same lattice. Of the 39 bonds that that one's middle has as cut, it has broken 2, and it has made 4 new. As vectors they lie 0.53 Å from the crystal's. The coordination there is 6.2. So it has left its phase, as it was cut. Of the compound's crystals that we calculated, each turned and strained to fit, the nearest to its middle is tetragonal (P4₂/nmc), with the atoms a root-mean-square 0.29 Å off, and the next is cubic P-43m (the rhombohedral R3m phase before any strain), at 0.29 Å. That is no close fit.", "energies": {"about": "The film's energy over that of its crystal, for the area of its two faces, so it's their mean.", "excess_energy_J_per_m2": {"r²SCAN+rVV10": 1.938, "r²SCAN": 1.704, "PBEsol": 1.602, "LDA": 1.831, "one-shot HSE06": 1.599, "HSE06": 1.597, "spread_as_percent_of_the_main_value": 18}, "the_compound's_usual_phase": "monoclinic (P2₁/c)", "the_film's_energy_over_that_phase's_crystal_meV_per_cation": {"r²SCAN+rVV10": 949.9, "r²SCAN": 854.8, "PBEsol": 809.0, "LDA": 905.0, "one-shot HSE06": 817.6, "HSE06": 816.7}, "its_own_crystal's_part_of_that_meV_per_cation": {"r²SCAN+rVV10": 34.8, "r²SCAN": 50.0, "PBEsol": 52.3, "LDA": 40.1, "one-shot HSE06": 62.4, "HSE06": 62.7}}, "r²SCAN+rVV10_stress": {"about": "The film's stress beyond its crystal's, as the mean of its two faces. It's positive where a face would shrink, and x is along the cell's first axis.", "excess_stress_N_per_m": {"xx": -0.39, "yy": 3.35, "xy": -1.41}}, "r²SCAN+rVV10_polarisation": {"the_crystal's_bound_charge_by_formal_charges": "0.91 e on each face of the cell (39 μC/cm²), positive on the bottom", "cations'_mean_shift_against_the_anions_along_x_y_and_the_normal_A": {"in_the_crystal": [0.0, 0.205, -0.204], "in_the_film's_middle": [0.018, 0.272, -0.054]}, "about_that_shift": "The film's is the crystal's, plus the mean change in each middle cation's offset from the centre of the 8 anions that are its nearest in the unstrained crystal. ", "that_shift_in_the_middle_along_the_crystal's_as_percent_of_it": 80}, "levels_eV": {"the_top's_vacuum_over_the_bottom's": {"r²SCAN+rVV10": 1.31, "r²SCAN": 1.32, "PBEsol": 1.2, "LDA": 1.21, "HSE06": 1.43}, "about_the_edges": "Against the vacuum beside each face. The film's own edges are its last filled and first empty levels, wherever in the film they lie. The crystal's edges are those of the bulk, placed by the mean potential at the middle layers' cations, so they leave out surface states and confinement.", "the_film's_own_edges": {"r²SCAN+rVV10": {"top": {"ionisation_energy": 6.19, "electron_affinity": 3.17}, "bottom": {"ionisation_energy": 4.88, "electron_affinity": 1.85}, "gap": 3.03}, "one-shot HSE06": {"top": {"ionisation_energy": 6.94, "electron_affinity": 2.79}, "bottom": {"ionisation_energy": 5.63, "electron_affinity": 1.48}, "gap": 4.15}, "HSE06": {"top": {"ionisation_energy": 6.88, "electron_affinity": 2.97}, "bottom": {"ionisation_energy": 5.45, "electron_affinity": 1.53}, "gap": 3.92}}, "the_crystal's_edges": {"r²SCAN+rVV10": {"top": {"ionisation_energy": 6.85, "electron_affinity": 2.47}, "bottom": {"ionisation_energy": 5.54, "electron_affinity": 1.16}, "gap": 4.38}, "one-shot HSE06": {"top": {"ionisation_energy": 7.6, "electron_affinity": 2.0}, "bottom": {"ionisation_energy": 6.29, "electron_affinity": 0.68}, "gap": 5.61}, "HSE06": {"top": {"ionisation_energy": 7.61, "electron_affinity": 2.11}, "bottom": {"ionisation_energy": 6.18, "electron_affinity": 0.68}, "gap": 5.5}}}, "r²SCAN+rVV10_structure": {"about": "Coordinations are Hoppe's effective ones, with their weighted bond lengths. An anion's charge is Bader's, with its hydrogens'. A face's anions are those down to 1.2 Å under its outer layer of cations.", "space_group_within_0.05_A": "P1", "its_cut_leaves_two_like_faces": false, "the_crystal": {"coordination": 6.8, "bond_A": 2.148, "bader_charge_e": 2.68, "anions": ["4 O on 3 cations at 2.12 Å, -1.33 e", "4 O on 4 cations at 2.19 Å, -1.35 e"]}, "layers_of_cations_from_the_top": {"coordination": [5.3, 6.3, 6.3, 6.7, 5.3], "bond_A": [2.096, 2.141, 2.126, 2.155, 2.085], "bader_charge_e": [2.62, 2.66, 2.66, 2.67, 2.59]}, "spacings_between_them_A": [1.552, 1.884, 1.979, 1.392], "their_changes_from_the_crystal's_percent": [-13.5, 5.0, 10.3, -22.4], "each_face's_anions_and_any_foreign_ones_inside": {"top": ["2 O on 2 cations at 2.01 Å, -1.24 e", "3 O on 3 cations at 2.13 Å, -1.32 e"], "bottom": ["1 O on 2 cations at 2.01 Å, -1.28 e", "3 O on 3 cations at 2.16 Å, -1.33 e"]}, "cell_A": [[5.273, 0.0, 0.0], [0.0, 7.175, 0.0], [0.0, 0.0, 22.0]], "fractional_positions": {"O": "0.0906 0.7355 0.6816; 0.2204 0.2516 0.6588; 0.6331 0.6304 0.6519; 0.7507 0.2060 0.6483; 0.3544 0.9671 0.5951; 0.2572 0.5083 0.5767; 0.8632 0.8999 0.5735; 0.7677 0.4599 0.5616; 0.1442 0.2225 0.5156; 0.6271 0.1460 0.4944; 0.2283 0.7514 0.4887; 0.7259 0.7106 0.4801; 0.8565 0.3833 0.4210; 0.3159 0.4741 0.4146; 0.2671 0.0102 0.4100; 0.7715 0.9734 0.3985; 0.7032 0.6330 0.3413; 0.1896 0.7437 0.3294; 0.2689 0.2386 0.3224; 0.7851 0.2317 0.3184", "Zr": "0.0371 0.9931 0.6492; 0.9689 0.4861 0.6469; 0.4782 0.2439 0.5829; 0.5332 0.7235 0.5720; 0.0328 0.5003 0.4955; 0.9622 0.9927 0.4882; 0.4832 0.7451 0.4070; 0.5403 0.2306 0.3967; 0.0151 0.4735 0.3427; 0.0444 0.0117 0.3345"}}, "notes_on_the_results": {"doubts": ["By formal charges, the crystal's polarisation and any moved ions leave over 11 μC/cm² on each face. So its energy and stress include those of the field and the changed polarisation throughout it, and aren't its faces' own.", "No barrier towards the lower film was calculated, so this one may only rest on a shoulder on the way there."]}, "run_times": ["a crystal's r²SCAN+rVV10 relaxation in VASP, with steps from PET-MAD, 10 runs (12 to 24 atoms): 274 to 1,537 s each on 16 vCPUs (AMD EPYC, Intel Xeon).", "a search of the faces with the learned potential PET-MAD, 2 runs (30 atoms): 222 to 484 s each on 16 vCPUs (AMD EPYC).", "a film's r²SCAN+rVV10 relaxation in VASP, with steps from PET-MAD, 3 runs (30 atoms): 464 to 517 s each on 16 vCPUs (AMD EPYC).", "relaxations with the learned potential PET-MAD (30 atoms): 41 s on 8 vCPUs (AMD EPYC).", "a film's single points in VASP, in r²SCAN+rVV10, r²SCAN, PBEsol and the LDA, with Bader's charges by critic2 (30 atoms): 264 s on 16 vCPUs (Intel Xeon).", "a film's one-shot HSE06 single point in VASP, after one in r²SCAN+rVV10 (30 atoms): 295 s on 16 vCPUs (Intel Xeon).", "a film's HSE06 single point in VASP, after one in r²SCAN+rVV10 (30 atoms): 1,316 s on 32 vCPUs (Intel Xeon).", "a crystal's single points in VASP, in r²SCAN+rVV10, r²SCAN, PBEsol and the LDA, with Bader's charges by critic2 (12 atoms): 174 s on 8 vCPUs (AMD EPYC).", "a crystal's one-shot HSE06 single point in VASP, after one in r²SCAN+rVV10, 3 runs (12 atoms): 171 to 197 s each on 8 vCPUs (AMD EPYC).", "a crystal's HSE06 single point in VASP, after one in r²SCAN+rVV10, 3 runs (12 atoms): 850 to 1,197 s each on 32 vCPUs (AMD EPYC).", "a crystal's single points in VASP, in r²SCAN+rVV10, r²SCAN, PBEsol and the LDA, with Bader's charges by critic2, 2 runs (12 atoms): 179 to 240 s each on 16 vCPUs (AMD EPYC).", "a crystal's r²SCAN+rVV10 relaxation in VASP, with steps from PET-MAD, 2 runs (12 atoms): 330 to 446 s each on 8 vCPUs (Intel Xeon)."]}